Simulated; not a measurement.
{"formula": "Li(O2)4", "space_group": "R-3m", "property": "relaxed structure and formation energy", "method": {"name": "r²SCAN", "program": "dft", "known_error": "On oxides and halides in our tests, it missed measured formation enthalpies by 0.07 eV per atom and volumes by 1% on average. Its competing phases and elements may have used one too. Put on one zero, their energies agreed within 0.13 meV per atom in nine of ten, but about one magnetic run in fifty ended in another state."}, "notes": ["The hull is built from a list of measured and predicted phases of these elements, in the same method. Most of those were relaxed by a learned potential and then loosely by DFT, which in a few left the potential's cell as it was.", "A label such as O1 counts that element's sites, in the structure's order.", "The formation energy is relative to bcc Li and O₂ molecules.", "r²SCAN can give a metal moments that are too large, or that the real one lacks, and can choose the wrong order."], "caution": "Some of these results are doubtful; see the notes after them.", "structure": {"cell": {"a": 5.764, "c": 11.387}, "sites": [["Li", "3a", 0, 0, 0], ["O", "6c", 0, 0, 0.4472], ["O", "18h", 0.1661, 0.8339, 0.7789]], "relaxed_in": "r²SCAN", "before_relaxation": {"source": "a calculated one from the Materials Project", "space_group": "Cm", "cell": {"a": 7.898, "b": 5.901, "c": 5.25, "beta": 122.97}, "sites": [["Li", "2a", 0, 0, 0], ["O", "2a", 0.0447, 0, 0.46], ["O", "2a", 0.3677, 0, 0.4185], ["O", "2a", 0.4929, 0, 0.3486], ["O", "2a", 0.9168, 0, 0.5261], ["O", "4b", 0.1407, 0.2895, 0.9741], ["O", "4b", 0.2712, 0.281, 0.9059]]}}, "values": {"formation_energy_eV_per_atom": -0.306, "energy_above_hull_meV_per_atom": 56, "cohesive_energy_eV_per_atom": 3.01, "band_gap_eV": 0.0, "states_at_fermi_level_per_eV_per_atom": 0.03, "unenhanced_sommerfeld_coefficient_mJ_per_K2_per_mol_of_atoms": 0.07, "density_g_per_cm3": 2.05, "volume_Å3_per_atom": 12.13, "magnetic_order": "ferrimagnetic", "kind_of_order_is_decided_in_this_method": false, "net_moment_μB_per_formula_unit": 3.0, "dimensions_of_bonding": 3, "is_polar": false, "nearest_neighbours_Å": {"O–O": 1.2, "Li–O": 2.1}, "neighbours": {"Li": "6 O at 2.10 Å [LiO₆ octahedron, angles 87 to 93°]", "O1": "1 O at 1.20 Å", "O2": "1 O at 1.24 Å and 1 Li at 2.10 Å"}, "lowest_mixture_of_other_formulas": [{"formula": "O2", "space_group": "C2/m", "share_of_atoms": 0.778, "formation_energy_eV_per_atom": -0.028, "structure_is_from": "the Materials Project"}, {"formula": "Li2O2", "space_group": "P6_3/mmc", "share_of_atoms": 0.222, "formation_energy_eV_per_atom": -1.528, "structure_is_from": "the Materials Project"}], "energy_above_that_mixture_meV_per_atom": 56}, "notes_on_the_results": {"notes": ["DFT reaches this structure both by itself and after a learned potential has taken the relaxation's first steps. No distortion of lower symmetry was looked for, except any that an order of spins or orbitals brings, so the crystal may be unstable against one.", "The states at the Fermi level are averaged over about 0.1 eV. Its bands overlap so little that this average may be what gives it most of them, so they and the Sommerfeld coefficient are only rough.", "The crystal's relaxation began in space group Cm with 9 atoms in the primitive cell, and ended within 0.03 Å of the higher symmetry of space group R-3m.", "Another structure of this formula, one from the Materials Project in space group Cm, lies 4 meV per atom above the crystal, which counts as a tie, and its volume is about 2% larger.", "The magnetic order is undecided, since the lowest states are too close to rank with confidence.", "Any gap is under 0.05 eV, as the valence and conduction bands touch or nearly do. They are at most 0.01 eV apart. The crystal's O₂ or O₃ groups have unpaired electrons, which r²SCAN spreads into a band. The superoxides of K, Rb and Cs are really insulators (Kováčik et al., 2012, arXiv:1206.1423), and this crystal may well be one too."]}, "run_times": {"relaxation_and_ground_state": ["The learned potential PET-MAD, first guess at the structure, which DFT may not use (9 atoms): 23 s on 4 vCPUs (AMD EPYC).", "r²SCAN single point, 26 runs (9 atoms): from 7 s (252 k-points, light settings) to 19 s (216 k-points, spin-polarised, light settings) on 4 vCPUs (AMD EPYC), summing to 5.6 min.", "r²SCAN single point, 30 runs (spin-polarised): from 6 s (18 atoms, 147 k-points, light settings) to 23 s (18 atoms, 192 k-points) on 16 vCPUs, summing to 4.2 min.", "r²SCAN relaxation, 34 runs (spin-polarised): from 6 s (9 atoms, 144 k-points, 2 steps) to 68 s (9 atoms, 384 k-points, 17 steps) on 16 vCPUs (AMD EPYC), summing to 11 min.", "r²SCAN single point, 4 runs (9 atoms, 252 k-points, spin-polarised, light settings): 25 to 30 s each on 4 vCPUs (AMD EPYC), summing to 1.8 min.", "r²SCAN single point with band energies, 5 runs (9 atoms, 384 k-points, spin-polarised): from 9 s (bands at 27 k-points) to 16 s (bands at 335 k-points) on 16 vCPUs (AMD EPYC), summing to 57 s.", "Together these used 4.9 vCPU-hours."]}}